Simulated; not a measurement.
{"formula": "AgMgPO4", "space_group": "I-4", "property": "orbital make-up of the electronic states", "method": {"name": "r²SCAN, with Löwdin's projections of the states", "program": "our DFT code", "known_error": "In our tests on 61 crystals, our DFT code and VASP agreed within 0.05 eV on a centre and 1 point on a share nine times in ten, but another choice of orbitals often changes a share by 10 to 60% of itself, and typically moves a centre by 0.1 eV, or by 0.3 for an early metal's d and 0.7 for a metal's p."}, "notes": ["Our DFT code projects the states on free atoms' orbitals, made orthogonal by Löwdin's method, and our own script averages over energy, so counts and shares are approximate.", "A shell's centre is the mean energy of the middle 80% of its filled states, over all its element's atoms, and its marks are the means around their 10% and 90% points. Its count includes its share of the bonds, so a formally empty shell has one too.", "What a shell has below the lowest energy that is counted, as in the 2s bands of N, O and F, is left out, so its count can be short.", "Energies are from the valence-band top, and states are counted down to −12 eV. A shell may have gaps between its marks, so its centre is a mean and needn't be a level. Weight in a distant band can pull a mark far out, and the centre too.", "The shares of the highest filled and the lowest empty state are means over any states that are degenerate with them. Those within 0.3 eV can differ, since a flatter band nearby can outweigh that state.", "The remaining notes are on the crystal's structure and ground state.", "r²SCAN puts Cu's and Ag's filled d levels too high, so such a compound's gap is typically 0.8 to 1.5 eV too narrow, and can close."], "caution": "Some of these results are doubtful; see the notes after them.", "structure": {"cell": {"a": 5.133, "c": 7.637}, "sites": [["Ag", "2a", 0, 0, 0], ["Mg", "2b", 0, 0, 0.5], ["P", "2c", 0, 0.5, 0.25], ["O", "8g", 0.133, 0.2917, 0.3646]], "relaxed_in": "r²SCAN", "starting_structure": "a calculated one from the Alexandria database"}, "values": {"filled_shells": {"Ag 4d": {"electrons_per_atom": 9.9, "centre_eV": -1.17, "lower_mark_eV": -3.0, "upper_mark_eV": -0.3}, "P 3p": {"electrons_per_atom": 1.1, "centre_eV": -5.84, "lower_mark_eV": -6.4, "upper_mark_eV": -3.5}, "O 2p": {"electrons_per_atom": 5.2, "centre_eV": -3.62, "lower_mark_eV": -6.7, "upper_mark_eV": -1.1}}, "shares_within_0.3_eV_of_the_valence_band_top_percent": {"Ag 4d": 61, "O 2p": 37, "the rest": 2}, "shares_within_0.3_eV_of_the_conduction_band_bottom_percent": {"O 2p": 4, "the rest": 95}, "shares_of_the_highest_filled_state_percent": {"Ag 4d": 62, "O 2p": 36, "the rest": 2}, "shares_of_the_lowest_empty_state_percent": {"O 2p": 2, "the rest": 97}}, "ground_state": {"method": "r²SCAN", "program": "our DFT code", "energy_above_hull_meV_per_atom": 38, "magnetic_order": "none"}, "notes_on_the_results": {"notes": ["The rest of the states lies in shells that aren't named, such as most elements' outer s, or in no orbital, as between the atoms. At the conduction-band bottom it is so large that the named shells are a poor description. Most metals' empty p shells aren't projected on, so their neighbours' counts and shares take in part of that weight.", "The remaining notes are on the crystal's structure and ground state.", "The crystal lies 38 meV per atom above another structure of this formula, one built by analogy with a form of AgCoPO₄, in space group P-1."]}, "run_times": {"this_property": ["Our DFT code, r²SCAN single point with density of states (7 atoms, 7×7×7 k-mesh, 15×15×15 k-mesh for the density of states): 18 s on 16 vCPUs (AMD EPYC)."]}}